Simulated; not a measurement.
{"material": "amorphous SiO₂/largely crystalline HfO₂ with an oxide layer of 50% Al and 50% Mg, at 3.6×10¹⁴ cations/cm²", "family": "thinner and thicker dipole layers between amorphous silica and largely crystalline hafnia", "design": {"dopant": "Mg", "codopant": "Al", "share": 50, "cations": 4}, "added_cations_1e14_per_cm2": {"Al": 1.81, "Mg": 1.81}, "method": "Learned potentials made this structure. NEP89 quenched the two films, and PET-MAD relaxed them, and then, with every mass set to 25 u, melted the middle of the stack at 5000 K, held it at 3200 K for 4.5 ps, cooled it to 1400 K in 9 ps and then to 100 K, and relaxed it. r²SCAN at 500 eV (PAW, Γ point, dipole correction) then relaxed it for up to 12 steps, towards 0.12 eV/Å. Atoms tagged 0 stayed where the potentials put them, and those tagged 2 moved as one body. The undoped stacks' and crystalline oxides' values were calculated beforehand in the DFT code, with the same PAW files. A threshold shift is the vacuum step of a blank, which is the same stack with a layer of HfO₂, less this stack's. The blank's layer has as many cations as this one. What HSE06 adds to the blank is taken from a blank with eight. No cell was tested for whether bonds still join the silica to the hafnia.", "check_against_measurements": "At this dose the method failed its check. With La, Al and Y, mean shifts from the blank were 0.165 V off, where predicting no shift gives 0.166, though the three came out in the measured order. From the stack with no layer, which wasn't the check's zero, they were 0.05 V off. The measured values were interpolated or scaled from other doses, and the other elements and quantities are unchecked at this one. Measured with Al alone, in other stacks: +40 mV for each 10¹⁴/cm² (Suarez-Segovia et al., IEEE Electron Device Letters), and +0.12 V for 0.56 nm of its oxide (Zheng et al., IEEE Transactions on Electron Devices, 2022). Measured with Mg alone, in other stacks: −0.2 V (Ritzenthaler et al., ICICDT 2015) and −0.5 V (Sato et al., VLSI Symposium 2008), both at unknown doses.", "limits": "There is no silicon channel, gate metal or fixed charge, and the layer was put at the interface by hand. The potentials have no explicit long-range electrostatics. PET-MAD's energies favour large dipoles more than r²SCAN's do, so it probably exaggerates differences between layers. The slab's free faces can set its gap. The melt's height is fixed by an assumed volume for each oxide, which the added thickness mostly repeats.", "note": "This is one small glass. Its step scatters from glass to glass by 0.6 to 1.2 V, depending on the layer, so only the mean of many is a prediction. A state's shares are as the DFT code divides it among the atoms, and another division would give other shares.", "zero_of_the_shifts": "The blank only adds HfO₂ to HfO₂, which should shift nothing, yet its vacuum step lies 0.21 ± 0.05 V from that of the stack with no layer, for an unknown cause. So the zero of these shifts is unsure by about that much, and those from the blank were mostly more negative than the measured ones. This layer's mean shift is negative from the blank and positive from the stack with no layer, so the calculation doesn't show which way it moves a threshold.", "threshold_shift_of_all_cells_V": {"mean": -0.054, "standard_error": 0.075, "cells": 126, "mean_from_the_stack_with_no_layer": 0.156}, "r2SCAN": {"vacuum_step_hafnia_less_silica_eV": -1.586, "slab_gap_eV": 4.022, "highest_filled_state_shares": {"Si": 0.05, "O": 0.94, "Hf": 0.0, "Mg": 0.01, "Al": 0.0}, "lowest_empty_state_shares": {"Si": 0.0, "O": 0.41, "Hf": 0.58, "Mg": 0.0, "Al": 0.0}, "threshold_shift_V": -0.07, "largest_force_left_eV_per_angstrom": 0.119, "dopants": {"Al": {"effective_coordination_number": 3.95, "oxygen_bond_angstrom": 1.773, "share_of_its_oxygens_on_Si": 0.57, "share_of_its_oxygens_on_Hf": 0.43}, "Mg": {"effective_coordination_number": 3.98, "oxygen_bond_angstrom": 2.031, "share_of_its_oxygens_on_Si": 0.89, "share_of_its_oxygens_on_Hf": 0.33}}, "Si_O_Si_bridges": 41, "oxygens_on_one_Si": 13, "O_O_bonds": 0}, "structure_from_the_learned_potentials": {"cell_angstrom": [10.5, 10.5, 27.0], "elements": "Si O O Si O O Si O O O O O O O O O O O Si Si O Si O O O O Si Si O O Si O O Si Si O Si O Si Si O O O O Si Si O O O O O O O Si Si O O O Si Si Si O O Si O O O Si O O O Si O O O O Hf O O O O Hf O O O O Hf O O O O O O Hf O Hf O O Hf O O O O Hf Hf Hf Hf Hf O Hf Hf Hf Hf O Hf Hf Hf O Hf O O O O Hf O Hf O O O O O O O O O O Hf O O Hf O Hf O O O Mg Al O Mg O O Al O", "tags": "001001101000110110010000100110111011001001111000011011011100100101110101111211211112112222121222212212221121211121221122111221112212122211222112111111111", "positions_angstrom": [[9.808, 4.388, 5.875], [6.827, 3.411, 7.669], [8.763, 8.362, 12.22], [0.954, 9.727, 6.323], [6.502, 7.398, 5.327], [4.889, 6.53, 9.654], [2.986, 4.488, 9.032], [2.878, 5.903, 8.231], [8.563, 7.577, 9.615], [0.759, 0.532, 5.337], [5.803, 4.938, 5.879], [9.678, 7.114, 7.33], [6.686, 7.013, 11.412], [3.63, 2.285, 11.325], [9.866, 4.404, 7.49], [3.031, 8.257, 9.324], [8.822, 1.85, 11.316], [4.779, 7.23, 7.164], [6.358, 0.833, 6.311], [7.719, 0.923, 10.482], [8.28, 4.0, 5.481], [10.03, 7.358, 5.767], [0.396, 3.266, 5.382], [7.738, 0.859, 7.209], [6.509, 4.567, 9.96], [0.888, 8.255, 5.641], [6.811, 3.658, 6.072], [7.134, 8.558, 11.99], [2.822, 10.173, 11.194], [4.859, 0.7, 7.027], [0.196, 4.54, 8.806], [3.447, 7.736, 11.936], [4.985, 4.914, 11.878], [3.263, 0.778, 7.461], [5.988, 3.335, 9.037], [2.827, 4.616, 10.662], [3.914, 7.117, 8.507], [10.159, 9.804, 7.345], [3.688, 3.88, 11.84], [6.037, 6.415, 6.522], [4.265, 3.652, 8.488], [0.501, 3.009, 12.497], [6.519, 1.941, 9.832], [1.572, 3.776, 8.618], [5.814, 5.821, 10.754], [0.844, 1.93, 6.187], [7.196, 6.24, 7.68], [6.655, 10.052, 5.33], [10.175, 5.834, 5.201], [1.068, 1.541, 10.571], [0.189, 5.632, 13.224], [2.39, 1.992, 6.75], [0.921, 8.309, 11.266], [2.657, 1.155, 10.559], [7.415, 8.677, 5.724], [7.068, 10.058, 11.178], [10.273, 5.255, 10.084], [3.196, 1.028, 9.043], [9.21, 0.554, 7.856], [8.287, 7.394, 8.099], [10.41, 1.674, 11.761], [6.299, 2.237, 5.466], [8.869, 8.301, 5.079], [2.545, 8.584, 10.9], [10.222, 1.77, 7.387], [7.014, 1.672, 13.773], [6.526, 4.025, 14.508], [7.742, 2.905, 14.485], [7.6, 8.695, 7.366], [8.812, 0.365, 9.387], [2.43, 9.941, 6.991], [0.1, 4.063, 13.678], [4.567, 5.332, 16.269], [10.469, 0.332, 12.634], [4.68, 0.129, 16.286], [6.285, 9.084, 21.909], [6.347, 4.229, 16.568], [2.742, 7.981, 17.593], [2.787, 9.086, 21.911], [0.213, 8.41, 14.093], [7.993, 7.948, 16.0], [9.799, 8.878, 16.011], [2.502, 2.664, 17.149], [4.532, 6.681, 19.907], [9.855, 5.552, 18.314], [6.335, 0.146, 18.174], [4.53, 2.683, 21.483], [9.783, 6.645, 21.868], [1.034, 9.406, 20.098], [2.784, 3.832, 21.921], [0.511, 6.921, 15.956], [6.281, 1.39, 21.854], [6.166, 2.699, 17.947], [2.784, 0.021, 20.378], [1.026, 1.435, 19.898], [6.286, 0.021, 20.381], [4.53, 1.43, 19.897], [3.003, 9.167, 14.336], [9.785, 0.025, 20.384], [9.785, 9.088, 21.916], [6.2, 5.49, 18.286], [4.535, 9.404, 20.092], [8.034, 1.434, 19.902], [4.535, 7.937, 21.488], [1.0, 6.66, 17.857], [8.118, 6.708, 17.744], [1.031, 2.683, 21.488], [1.198, 1.262, 17.741], [6.278, 3.832, 21.911], [4.198, 7.774, 13.78], [3.061, 4.192, 15.395], [7.905, 1.383, 17.696], [8.036, 7.937, 21.488], [4.77, 8.049, 15.915], [6.282, 5.272, 20.387], [2.782, 5.272, 20.393], [4.495, 6.748, 17.724], [1.128, 3.925, 14.949], [1.034, 7.939, 21.493], [9.782, 1.393, 21.858], [3.572, 3.608, 13.463], [2.869, 0.254, 18.211], [9.791, 0.896, 18.221], [9.784, 5.275, 20.394], [8.037, 6.683, 19.906], [3.028, 9.45, 16.286], [9.882, 8.147, 17.851], [6.294, 7.954, 17.984], [8.034, 4.157, 20.101], [8.038, 9.406, 20.096], [2.718, 5.536, 18.222], [2.784, 6.644, 21.864], [4.581, 2.786, 15.81], [2.78, 1.39, 21.849], [1.033, 4.159, 20.106], [6.287, 6.642, 21.858], [6.432, 9.259, 16.542], [8.226, 10.369, 16.345], [4.529, 4.154, 20.096], [8.032, 2.686, 21.488], [9.781, 3.834, 21.92], [4.456, 1.679, 17.588], [1.057, 10.252, 16.356], [1.03, 6.686, 19.91], [2.78, 6.262, 14.427], [5.274, 2.515, 13.969], [10.359, 9.13, 12.533], [6.061, 8.601, 13.241], [9.752, 6.933, 10.925], [9.103, 3.582, 14.002], [7.945, 5.321, 16.44], [1.027, 6.772, 14.289], [7.945, 2.636, 16.125]]}, "structure_after_r2SCAN": {"cell_angstrom": [10.5, 10.5, 27.0], "elements": "Si O O Si O O Si O O O O O O O O O O O Si Si O Si O O O O Si Si O O Si O O Si Si O Si O Si Si O O O O Si Si O O O O O O O Si Si O O O Si Si Si O O Si O O O Si O O O Si O O O O Hf O O O O Hf O O O O Hf O O O O O O Hf O Hf O O Hf O O O O Hf Hf Hf Hf Hf O Hf Hf Hf Hf O Hf Hf Hf O Hf O O O O Hf O Hf O O O O O O O O O O Hf O O Hf O Hf O O O Mg Al O Mg O O Al O", "tags": "001001101000110110010000100110111011001001111000011011011100100101110101111211211112112222121222212212221121211121221122111221112212122211222112111111111", "positions_angstrom": [[9.808, 4.388, 5.875], [6.827, 3.411, 7.669], [8.752, 8.431, 12.152], [0.954, 9.727, 6.323], [6.502, 7.398, 5.327], [4.899, 6.572, 9.645], [2.969, 4.482, 8.986], [2.878, 5.903, 8.231], [8.568, 7.497, 9.628], [0.759, 0.532, 5.337], [5.803, 4.938, 5.879], [9.678, 7.114, 7.33], [6.628, 7.068, 11.44], [3.585, 2.343, 11.291], [9.866, 4.404, 7.49], [3.03, 8.31, 9.217], [8.814, 2.011, 11.162], [4.779, 7.23, 7.164], [6.358, 0.833, 6.311], [7.699, 0.995, 10.445], [8.28, 4.0, 5.481], [10.03, 7.358, 5.767], [0.396, 3.266, 5.382], [7.738, 0.859, 7.209], [6.501, 4.595, 9.954], [0.888, 8.255, 5.641], [6.811, 3.658, 6.072], [7.134, 8.629, 11.949], [2.769, 10.227, 11.124], [4.859, 0.7, 7.027], [0.176, 4.45, 8.815], [3.414, 7.779, 11.762], [4.918, 4.95, 11.812], [3.263, 0.778, 7.461], [5.977, 3.363, 9.028], [2.748, 4.666, 10.6], [3.914, 7.117, 8.507], [10.159, 9.804, 7.345], [3.603, 3.949, 11.773], [6.037, 6.415, 6.522], [4.265, 3.652, 8.488], [0.516, 3.13, 12.341], [6.478, 1.963, 9.806], [1.576, 3.753, 8.558], [5.808, 5.853, 10.742], [0.844, 1.93, 6.187], [7.196, 6.24, 7.68], [6.655, 10.052, 5.33], [10.175, 5.834, 5.201], [1.054, 1.62, 10.442], [0.14, 5.873, 12.82], [2.39, 1.992, 6.75], [0.884, 8.39, 11.063], [2.637, 1.213, 10.507], [7.415, 8.677, 5.724], [7.058, 10.134, 11.152], [10.226, 5.117, 10.106], [3.236, 1.063, 9.027], [9.21, 0.554, 7.856], [8.287, 7.394, 8.099], [10.39, 1.806, 11.613], [6.299, 2.237, 5.466], [8.869, 8.301, 5.079], [2.502, 8.65, 10.76], [10.222, 1.77, 7.387], [6.96, 1.917, 13.42], [6.462, 4.259, 14.159], [7.691, 3.173, 14.088], [7.6, 8.695, 7.366], [8.799, 0.364, 9.385], [2.43, 9.941, 6.991], [0.051, 4.309, 13.37], [4.615, 5.65, 15.855], [10.394, 0.457, 12.474], [4.703, 0.424, 15.824], [6.307, 9.401, 21.503], [6.355, 4.512, 16.216], [2.707, 8.285, 17.219], [2.809, 9.404, 21.505], [0.304, 8.617, 13.819], [8.038, 8.227, 15.598], [9.824, 9.172, 15.638], [2.407, 2.994, 16.742], [4.554, 6.998, 19.5], [9.862, 5.854, 17.935], [6.301, 0.473, 17.73], [4.552, 3.0, 21.077], [9.805, 6.962, 21.462], [1.055, 9.723, 19.692], [2.805, 4.149, 21.514], [0.323, 7.087, 15.625], [6.303, 1.708, 21.448], [6.265, 2.998, 17.633], [2.806, 0.338, 19.971], [1.048, 1.752, 19.492], [6.307, 0.339, 19.975], [4.551, 1.748, 19.491], [3.014, 9.359, 13.999], [9.807, 0.342, 19.978], [9.807, 9.406, 21.509], [6.211, 5.809, 17.888], [4.556, 9.721, 19.686], [8.056, 1.752, 19.495], [4.557, 8.254, 21.081], [1.008, 6.973, 17.459], [8.154, 6.996, 17.322], [1.053, 3.0, 21.082], [1.207, 1.559, 17.345], [6.3, 4.149, 21.504], [4.163, 7.888, 13.583], [2.974, 4.458, 15.278], [7.937, 1.67, 17.285], [8.058, 8.255, 21.082], [4.725, 8.324, 15.632], [6.304, 5.589, 19.981], [2.804, 5.59, 19.987], [4.516, 7.045, 17.321], [1.017, 4.305, 14.678], [1.056, 8.256, 21.087], [9.804, 1.71, 21.452], [3.431, 3.734, 13.378], [2.911, 0.575, 17.806], [9.808, 1.176, 17.824], [9.806, 5.592, 19.988], [8.059, 7.0, 19.5], [3.029, 9.759, 15.913], [9.935, 8.49, 17.484], [6.342, 8.275, 17.558], [8.056, 4.474, 19.694], [8.06, 9.723, 19.689], [2.73, 5.796, 17.743], [2.806, 6.961, 21.458], [4.612, 3.102, 15.633], [2.801, 1.707, 21.442], [1.055, 4.476, 19.7], [6.309, 6.959, 21.452], [6.46, 9.516, 16.065], [8.239, 10.652, 15.945], [4.551, 4.472, 19.689], [8.054, 3.003, 21.082], [9.803, 4.151, 21.514], [4.6, 1.882, 17.262], [1.076, 10.549, 15.968], [1.052, 7.003, 19.504], [2.691, 6.484, 14.248], [5.202, 2.696, 13.785], [10.337, 9.26, 12.268], [6.087, 8.736, 13.223], [9.752, 6.811, 10.982], [9.009, 3.91, 13.564], [7.95, 5.604, 16.035], [0.962, 6.937, 14.011], [7.961, 2.911, 15.718]]}, "run_times": ["melt and quench of 2 cells with the learned potential PET-MAD, 64 runs (153 atoms): 1,910 to 5,342 s each on 4 vCPUs (AMD EPYC, Intel Xeon).", "r²SCAN relaxation, 128 runs (153 atoms): 105 to 599 s each on 16 vCPUs (AMD EPYC, Intel Xeon).", "HSE06 single point, 3 runs (153 atoms): 315 to 392 s each on 16 vCPUs (AMD EPYC)."]}